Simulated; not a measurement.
{"formula": "OsO2", "space_group": "P4_2/mnm", "property": "relaxed structure and ground state", "method": {"name": "PBEsol", "program": "VASP 6.6.1", "in_general": "The crystal is relaxed with density functional theory in VASP, a plane-wave PAW code, using PBEsol, a GGA functional, with spin. DFT starts from a learned potential's guess (PET-MAD or PET-OMat) where that lies near the starting structure, and from the starting structure too where the guess goes far. A few collinear magnetic orders are tried wherever a moment survives, and the relaxation keeps the starting symmetry unless such an order lowers it. All this is at 0 K, for perfectly ordered crystals, without zero-point energy, spin–orbit coupling, a Hubbard U or long-range dispersion forces. VASP gives the energies, forces and stresses, and our own optimiser moves the atoms and the cell, with the stress corrected for the finite cutoff."}, "structure": {"cell": {"a": 4.458, "c": 3.184}, "sites": [["Os", "2a", 0, 0, 0], ["O", "4f", 0.3087, 0.3087, 0]], "relaxed_in": "PBEsol", "starting_structure": "a measured one from the Crystallography Open Database", "before_relaxation": {"space_group": "P4_2/mnm", "cell": {"a": 4.5, "c": 3.184}, "sites": [["Os", "2a", 0, 0, 0], ["O", "4f", 0.3081, 0.3081, 0]]}}, "values": {"volume_Å3_per_atom": 10.55, "density_g_per_cm3": 11.66, "formation_energy_eV_per_atom": -0.98, "band_gap_eV": 0.0, "magnetic_order": "none"}, "measured": ["Measured at an unlisted temperature: a = 4.500 Å and c = 3.184 Å (Baur and Khan, Acta Crystallographica B, 1971; COD 9007542). The relaxed volume is 1.9% smaller. In the measured cell, the relaxed fractional coordinates put every atom within 0.01 Å of its measured place."], "notes_on_the_results": {"notes": ["Relaxed OsO₂: space group P4_2/mnm, 6 atoms in the primitive cell, 10.55 Å³ per atom, 11.66 g/cm³", "Neighbours: Os has 6 O (2 at 1.95 and 4 at 2.00 Å) [OsO₆ octahedron, angles 74 to 106°]. O has 3 Os (1 at 1.95 and 2 at 2.00 Å). The shortest Os–Os distance is 3.18 Å.", "Formation energy: −0.980 eV per atom, from hcp Os (space group P6_3/mmc) and O₂ molecules.", "Magnetism: no moments. No lower state came from starting with parallel or opposed spins.", "Band gap (PBEsol): none, so it is a metal. The density of states at the Fermi level, averaged over about 0.1 eV, is 0.46 per eV per atom."]}, "run_times": {"this_calculation": ["VASP, PBEsol single point, 10 runs: from 9 s (6 atoms, 192 k-points, light settings) to 77 s (12 atoms, 96 k-points, spin-polarised, light settings) on 16 vCPUs, summing to 6.5 min.", "The learned potential PET-OMat, finite-difference Hessian to precondition DFT's relaxation, 2 runs (6 atoms): 8 to 9 s each on 4 vCPUs (AMD EPYC).", "VASP, PBEsol relaxation, 2 runs (6 atoms): 43 s (300 k-points, 4 steps) and 44 s (700 k-points, 3 steps) on 16 vCPUs.", "VASP, PBEsol single point with band energies (6 atoms, 686 k-points, bands at 183 k-points): 31 s on 16 vCPUs (AMD EPYC).", "Together these used 2.3 vCPU-hours."]}}